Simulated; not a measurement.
{"material": "amorphous SiO₂/largely crystalline HfO₂ with an oxide layer of 50% Ce and 50% In", "family": "dipole layers between amorphous silica and largely crystalline hafnia", "design": {"dopant": "Ce", "codopant": "In", "share": 50}, "added_cations_1e14_per_cm2": {"Ce": 3.63, "In": 3.63}, "method": "Learned potentials made this structure. NEP89 quenched the two films, and PET-MAD relaxed them, and then, with every mass set to 25 u, melted the middle of the stack at 5000 K, held it at 3200 K for 4.5 ps, cooled it to 1400 K in 9 ps and then to 100 K, and relaxed it. r²SCAN at 500 eV (PAW, Γ point, dipole correction) then relaxed it for up to 12 steps, towards 0.12 eV/Å. Atoms tagged 0 stayed where the potentials put them, and those tagged 2 moved as one body. The undoped stacks' and crystalline oxides' values were calculated beforehand in the DFT code, with the same PAW files. A threshold shift is the vacuum step of a blank, which is the same stack with a layer of HfO₂, less this stack's.", "check_against_measurements": "This method missed its check: for six elements, differences between mean shifts were 0.32 V off, where 0.25 was allowed and predicting no change gives 0.44. That supports a large change's direction, and not its size. The other quantities are unchecked. No measured shift was compared for Ce. No measured shift was compared for In.", "limits": "There is no silicon channel, gate metal or fixed charge, and the layer was put at the interface by hand. The potentials have no explicit long-range electrostatics. PET-MAD's energies favour large dipoles more than r²SCAN's do, so it probably exaggerates differences between layers. The slab's free faces can set its gap. The melt's height is fixed by an assumed volume for each oxide, which the added thickness mostly repeats.", "note": "This is one small glass. Its step scatters from glass to glass by 0.6 to 1.2 V, depending on the layer, so only the mean of many is a prediction. A state's shares are as the DFT code divides it among the atoms, and another division would give other shares.", "zero_of_the_shifts": "The blank only adds HfO₂ to HfO₂, which should shift nothing, yet its vacuum step lies 0.26 ± 0.05 V from that of the stack with no layer, for an unknown cause. So the zero of these shifts is unsure by about that much, and those from the blank were mostly more negative than the measured ones.", "threshold_shift_of_all_cells_V": {"mean": -0.339, "standard_error": 0.061, "cells": 121, "mean_from_the_stack_with_no_layer": -0.083}, "r2SCAN": {"vacuum_step_hafnia_less_silica_eV": -1.492, "slab_gap_eV": 1.52, "highest_filled_state_shares": {"Si": 0.01, "O": 0.9, "Hf": 0.01, "In": 0.0, "Ce": 0.08}, "lowest_empty_state_shares": {"Si": 0.0, "O": 0.03, "Hf": 0.0, "In": 0.0, "Ce": 0.97}, "threshold_shift_V": -0.113, "largest_force_left_eV_per_angstrom": 0.103, "dopants": {"Ce": {"effective_coordination_number": 4.36, "oxygen_bond_angstrom": 2.211, "share_of_its_oxygens_on_Si": 0.42, "share_of_its_oxygens_on_Hf": 0.58}, "In": {"effective_coordination_number": 5.15, "oxygen_bond_angstrom": 2.138, "share_of_its_oxygens_on_Si": 0.44, "share_of_its_oxygens_on_Hf": 0.44}}, "Si_O_Si_bridges": 41, "oxygens_on_one_Si": 14, "O_O_bonds": 0}, "structure_from_the_learned_potentials": {"cell_angstrom": [10.5, 10.5, 29.0], "elements": "Si Si O O Si O O Si O Si Si Si O O O O Si Si O O O O Si O O O O O Si O Si O O O O O Si O Si O Si O O O O O O O O O Si O Si Si Si Si O Si O O O O O Si Si O O O O O O Si O Hf O Hf O O O O O O O O O Hf O Hf Hf O O O O O O Hf Hf O Hf Hf O O O O O O Hf Hf O Hf Hf Hf O O Hf O Hf O O Hf O Hf O O Hf Hf O Hf O O O O O O Hf O O O O Hf O Hf O O In O Ce O In O O In O Ce O O O Ce O In O O O O O Ce", "tags": "0110000100011010001011010101101001010110101110000001011100011110110101012221211111212112122112121111211222211121222122222222121122211122112211111111111111111111111111", "positions_angstrom": [[4.136, 7.156, 6.232], [7.232, 0.388, 11.061], [7.474, 1.843, 10.326], [8.192, 3.64, 8.55], [0.783, 10.255, 5.884], [3.46, 0.611, 8.916], [5.888, 6.121, 8.45], [9.548, 4.391, 14.329], [10.328, 5.417, 7.829], [1.398, 2.364, 6.377], [1.23, 7.497, 5.803], [5.423, 4.285, 12.569], [7.924, 9.484, 10.514], [1.045, 3.868, 5.953], [1.689, 2.18, 12.35], [9.166, 0.664, 8.749], [3.33, 0.616, 7.308], [4.938, 7.411, 8.847], [0.472, 3.691, 13.96], [4.761, 0.127, 6.769], [9.556, 4.841, 15.888], [8.598, 3.103, 13.963], [5.347, 4.935, 7.428], [0.538, 0.017, 12.591], [4.253, 4.158, 8.338], [5.161, 8.226, 13.436], [7.31, 9.97, 6.985], [1.369, 6.692, 9.768], [8.798, 8.104, 10.726], [4.71, 5.647, 6.113], [8.399, 3.138, 10.067], [0.608, 2.029, 7.758], [0.932, 1.259, 5.248], [1.022, 0.706, 10.1], [3.703, 7.352, 7.791], [5.374, 4.457, 10.923], [5.804, 9.42, 7.053], [3.98, 2.434, 10.461], [7.953, 5.559, 12.135], [8.168, 1.87, 6.603], [10.494, 1.51, 9.174], [9.794, 10.191, 6.48], [7.858, 0.595, 12.551], [5.61, 0.25, 10.765], [2.429, 6.876, 12.199], [0.265, 6.257, 5.36], [1.03, 7.616, 7.432], [5.348, 8.243, 5.985], [2.071, 10.156, 6.902], [5.714, 8.797, 8.557], [7.937, 3.423, 6.977], [9.97, 2.692, 10.162], [8.584, 0.428, 7.227], [1.635, 0.719, 11.62], [4.139, 3.96, 9.984], [2.692, 6.446, 10.669], [6.418, 3.913, 6.8], [10.377, 4.962, 6.266], [2.784, 7.264, 5.375], [4.11, 7.21, 10.232], [9.818, 8.237, 11.976], [8.237, 4.294, 11.16], [7.356, 8.206, 15.083], [0.256, 6.779, 8.597], [4.145, 0.824, 10.381], [6.601, 5.329, 12.996], [2.973, 2.084, 6.679], [9.509, 7.588, 9.314], [0.846, 8.879, 5.033], [7.82, 6.879, 11.22], [8.918, 4.305, 6.022], [5.934, 8.896, 14.697], [3.515, 0.346, 23.903], [10.135, 7.343, 22.44], [6.001, 2.094, 22.14], [3.018, 5.293, 19.78], [5.999, 5.593, 22.147], [1.762, 8.76, 14.494], [5.922, 0.048, 14.662], [5.706, 2.788, 13.028], [10.072, 9.495, 17.009], [9.516, 0.57, 14.946], [0.75, 9.092, 22.147], [6.326, 4.428, 16.425], [0.748, 5.594, 22.153], [0.703, 2.1, 19.408], [10.206, 3.757, 20.316], [2.222, 2.094, 23.532], [4.08, 2.161, 19.73], [8.764, 3.842, 23.908], [8.724, 2.099, 21.944], [9.124, 5.602, 13.298], [10.081, 0.494, 20.287], [3.477, 2.101, 21.948], [4.755, 8.803, 15.869], [10.135, 3.844, 22.437], [0.848, 5.957, 16.622], [2.334, 7.362, 16.789], [6.946, 3.161, 17.886], [8.003, 1.092, 20.031], [6.0, 9.093, 22.144], [2.492, 0.5, 16.073], [6.352, 2.089, 19.524], [3.476, 9.092, 21.951], [3.513, 3.843, 23.906], [8.722, 5.593, 21.951], [2.221, 5.592, 23.536], [3.078, 9.446, 19.839], [4.688, 2.667, 17.747], [9.812, 8.81, 18.971], [2.221, 9.092, 23.535], [9.206, 0.83, 16.924], [8.764, 0.346, 23.898], [8.762, 7.343, 23.91], [7.47, 9.092, 23.532], [1.286, 9.021, 18.931], [10.138, 0.344, 22.431], [6.322, 3.842, 23.958], [3.472, 5.593, 21.95], [7.472, 2.094, 23.528], [3.512, 7.343, 23.905], [4.888, 0.344, 22.433], [6.325, 0.345, 23.958], [1.072, 3.842, 23.964], [4.274, 4.377, 16.311], [7.47, 5.592, 23.535], [0.996, 5.532, 18.66], [4.367, 7.475, 17.524], [1.075, 0.344, 23.958], [1.072, 7.346, 23.967], [6.322, 7.344, 23.96], [4.599, 4.036, 20.356], [4.668, 0.272, 20.373], [9.429, 7.017, 17.942], [4.884, 3.843, 22.432], [8.724, 9.09, 21.95], [2.326, 3.381, 19.507], [8.716, 2.217, 18.634], [0.75, 2.095, 22.144], [4.885, 7.341, 22.434], [3.884, 2.68, 15.209], [9.593, 5.53, 19.535], [6.343, 7.283, 17.843], [2.359, 0.902, 19.576], [7.037, 1.718, 14.145], [3.91, 5.4, 18.036], [10.147, 8.761, 13.996], [2.875, 4.829, 10.484], [1.626, 9.292, 16.694], [0.373, 1.723, 17.516], [9.94, 7.333, 20.378], [2.536, 3.456, 13.799], [3.923, 9.471, 18.053], [4.4, 0.728, 16.316], [7.345, 1.776, 16.418], [2.272, 4.918, 15.637], [4.667, 6.3, 15.737], [3.396, 7.231, 14.088], [8.214, 10.121, 18.681], [10.155, 1.755, 13.348], [3.652, 7.368, 19.714], [10.349, 7.207, 15.381], [3.132, 0.131, 11.463], [7.991, 4.836, 18.523], [4.04, 4.822, 13.299], [7.648, 6.421, 16.575]]}, "structure_after_r2SCAN": {"cell_angstrom": [10.5, 10.5, 29.0], "elements": "Si Si O O Si O O Si O Si Si Si O O O O Si Si O O O O Si O O O O O Si O Si O O O O O Si O Si O Si O O O O O O O O O Si O Si Si Si Si O Si O O O O O Si Si O O O O O O Si O Hf O Hf O O O O O O O O O Hf O Hf Hf O O O O O O Hf Hf O Hf Hf O O O O O O Hf Hf O Hf Hf Hf O O Hf O Hf O O Hf O Hf O O Hf Hf O Hf O O O O O O Hf O O O O Hf O Hf O O In O Ce O In O O In O Ce O O O Ce O In O O O O O Ce", "tags": "0110000100011010001011010101101001010110101110000001011100011110110101012221211111212112122112121111211222211121222122222222121122211122112211111111111111111111111111", "positions_angstrom": [[4.136, 7.156, 6.232], [7.209, 0.405, 10.916], [7.347, 1.87, 10.18], [8.192, 3.64, 8.55], [0.783, 10.255, 5.884], [3.46, 0.611, 8.916], [5.888, 6.121, 8.45], [9.479, 4.471, 14.104], [10.328, 5.417, 7.829], [1.398, 2.364, 6.377], [1.23, 7.497, 5.803], [5.417, 4.352, 12.519], [7.859, 9.505, 10.352], [1.045, 3.868, 5.953], [1.633, 2.264, 12.098], [9.166, 0.664, 8.749], [3.33, 0.616, 7.308], [4.938, 7.411, 8.847], [0.36, 3.758, 13.658], [4.761, 0.127, 6.769], [9.493, 4.899, 15.666], [8.489, 3.231, 13.739], [5.347, 4.935, 7.428], [0.505, 0.097, 12.501], [4.253, 4.158, 8.338], [5.035, 8.252, 13.189], [7.31, 9.97, 6.985], [1.348, 6.663, 9.757], [8.736, 8.141, 10.592], [4.71, 5.647, 6.113], [8.344, 3.129, 10.046], [0.608, 2.029, 7.758], [0.932, 1.259, 5.248], [1.034, 0.652, 10.012], [3.703, 7.352, 7.791], [5.345, 4.533, 10.879], [5.804, 9.42, 7.053], [4.035, 2.429, 10.451], [7.89, 5.631, 12.003], [8.168, 1.87, 6.603], [10.487, 1.5, 9.162], [9.794, 10.191, 6.48], [7.952, 0.684, 12.345], [5.589, 0.216, 10.753], [2.32, 6.765, 12.152], [0.265, 6.257, 5.36], [1.03, 7.616, 7.432], [5.348, 8.243, 5.985], [2.071, 10.156, 6.902], [5.714, 8.797, 8.557], [7.937, 3.423, 6.977], [9.898, 2.607, 10.234], [8.584, 0.428, 7.227], [1.627, 0.743, 11.533], [4.137, 3.952, 9.966], [2.668, 6.392, 10.631], [6.418, 3.913, 6.8], [10.377, 4.962, 6.266], [2.784, 7.264, 5.375], [4.078, 7.169, 10.218], [9.722, 8.334, 11.846], [8.178, 4.317, 11.094], [7.235, 8.286, 14.827], [0.256, 6.779, 8.597], [4.143, 0.821, 10.373], [6.574, 5.425, 12.922], [2.973, 2.084, 6.679], [9.492, 7.611, 9.228], [0.846, 8.879, 5.033], [7.741, 6.923, 11.06], [8.918, 4.305, 6.022], [5.809, 8.959, 14.42], [3.249, 0.399, 23.539], [9.869, 7.396, 22.075], [5.735, 2.147, 21.775], [2.807, 5.349, 19.42], [5.732, 5.646, 21.782], [1.664, 8.92, 14.305], [5.814, 0.099, 14.314], [5.713, 2.847, 12.914], [9.931, 9.587, 16.65], [9.269, 0.743, 14.667], [0.483, 9.145, 21.783], [6.196, 4.458, 16.068], [0.481, 5.648, 21.788], [0.491, 2.162, 19.114], [9.986, 3.83, 19.96], [1.956, 2.148, 23.167], [3.848, 2.213, 19.36], [8.497, 3.896, 23.544], [8.458, 2.152, 21.58], [9.082, 5.724, 13.126], [9.833, 0.521, 19.927], [3.211, 2.154, 21.583], [4.643, 8.9, 15.607], [9.868, 3.897, 22.072], [0.736, 6.048, 16.35], [2.244, 7.436, 16.484], [6.728, 3.225, 17.598], [7.75, 1.109, 19.691], [5.733, 9.146, 21.78], [2.325, 0.662, 15.842], [6.103, 2.09, 19.173], [3.209, 9.145, 21.586], [3.247, 3.896, 23.542], [8.455, 5.646, 21.587], [1.955, 5.646, 23.172], [2.854, 9.503, 19.513], [4.504, 2.768, 17.387], [9.588, 8.855, 18.598], [1.954, 9.145, 23.17], [9.021, 0.91, 16.65], [8.497, 0.399, 23.534], [8.496, 7.397, 23.545], [7.204, 9.145, 23.168], [1.065, 9.024, 18.63], [9.872, 0.397, 22.067], [6.056, 3.895, 23.593], [3.206, 5.646, 21.585], [7.206, 2.148, 23.164], [3.246, 7.396, 23.54], [4.621, 0.397, 22.069], [6.058, 0.399, 23.593], [0.806, 3.895, 23.599], [4.14, 4.456, 15.948], [7.204, 5.645, 23.17], [0.846, 5.643, 18.395], [4.257, 7.543, 17.28], [0.808, 0.398, 23.593], [0.806, 7.399, 23.603], [6.056, 7.397, 23.596], [4.381, 4.067, 19.999], [4.437, 0.318, 20.013], [9.268, 7.049, 17.57], [4.618, 3.896, 22.068], [8.458, 9.143, 21.585], [2.113, 3.434, 19.12], [8.481, 2.273, 18.342], [0.484, 2.148, 21.78], [4.618, 7.394, 22.069], [3.699, 2.726, 14.898], [9.385, 5.601, 19.188], [6.235, 7.363, 17.585], [2.118, 0.937, 19.262], [7.042, 1.737, 13.974], [3.752, 5.452, 17.707], [10.005, 8.932, 13.856], [2.834, 4.766, 10.474], [1.545, 9.4, 16.47], [0.17, 1.81, 17.231], [9.65, 7.408, 20.02], [2.405, 3.607, 13.478], [3.668, 9.53, 17.718], [4.25, 0.847, 15.919], [7.127, 1.812, 16.17], [2.153, 5.039, 15.316], [4.625, 6.416, 15.524], [3.242, 7.366, 13.966], [7.999, 10.173, 18.298], [9.976, 1.857, 12.976], [3.518, 7.426, 19.405], [10.312, 7.283, 15.091], [3.124, 0.148, 11.462], [7.78, 4.904, 18.183], [4.057, 4.874, 13.294], [7.438, 6.442, 16.243]]}, "run_times": ["melt and quench of 2 cells with the learned potential PET-MAD, 64 runs (166 atoms): 2,064 to 6,425 s each on 4 vCPUs (AMD EPYC, Intel Xeon).", "r²SCAN relaxation, 127 runs (166 atoms): 439 to 4,465 s each on 16 vCPUs (AMD EPYC, Intel Xeon).", "HSE06 single point, 4 runs (166 atoms): 802 to 1,595 s each on 16 vCPUs (AMD EPYC, Intel Xeon).", "r²SCAN relaxation, with no result as it passed its time limit: 21,604 s on 16 vCPUs (AMD EPYC)."]}